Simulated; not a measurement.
{"formula": "C18H11F5", "space_group": "P-1", "property": "electric field gradients and quadrupole couplings", "method": {"name": "r²SCAN+rVV10", "program": "dft", "known_error": "In our tests on 74 crystals, 83 quadrupole couplings of various elements lay typically 10% from the measured ones, and within 25% four times in five, though small ones can be far off."}, "notes": ["The gradients are for atoms at rest. Vzz is the tensor's principal value of largest size. A coupling is the size of eQVzz/h, for the isotope's tabulated quadrupole moment Q (Stone, IAEA, INDC(NDS)-0833, 2021). A site's number counts its element's sites in the structure's order.", "Our tests had no ²H. Where water or a CH₃, NH₃ or NH₄ group turns, a measured coupling is an average, and can be far smaller."], "caution": "Some of these results are doubtful; see the notes after them.", "values": {"sites": {"C1": {"Vzz_1e21_V_per_m2": 2.79, "asymmetry": 0.27}, "C2": {"Vzz_1e21_V_per_m2": 3.07, "asymmetry": 0.1}, "C3": {"Vzz_1e21_V_per_m2": 1.29, "asymmetry": 0.33}, "C4": {"Vzz_1e21_V_per_m2": 4.32, "asymmetry": 0.41}, "C5": {"Vzz_1e21_V_per_m2": 2.8, "asymmetry": 0.42}, "C6": {"Vzz_1e21_V_per_m2": 2.86, "asymmetry": 0.14}, "C7": {"Vzz_1e21_V_per_m2": 2.02, "asymmetry": 0.84}, "C8": {"Vzz_1e21_V_per_m2": 4.31, "asymmetry": 0.5}, "C9": {"Vzz_1e21_V_per_m2": 4.11, "asymmetry": 0.49}, "C10": {"Vzz_1e21_V_per_m2": 4.16, "asymmetry": 0.58}, "C11": {"Vzz_1e21_V_per_m2": 3.02, "asymmetry": 0.14}, "C12": {"Vzz_1e21_V_per_m2": 2.8, "asymmetry": 0.25}, "C13": {"Vzz_1e21_V_per_m2": 4.28, "asymmetry": 0.4}, "C14": {"Vzz_1e21_V_per_m2": 2.87, "asymmetry": 0.33}, "C15": {"Vzz_1e21_V_per_m2": 3.14, "asymmetry": 0.19}, "C16": {"Vzz_1e21_V_per_m2": 3.06, "asymmetry": 0.08}, "C17": {"Vzz_1e21_V_per_m2": 2.98, "asymmetry": 0.38}, "C18": {"Vzz_1e21_V_per_m2": 2.72, "asymmetry": 0.36}, "H1": {"Vzz_1e21_V_per_m2": 2.81, "asymmetry": 0.08, "Vzz_axis": "towards a neighbouring C", "isotope": "2H", "quadrupole_coupling_size_MHz": 0.194, "highest_NQR_line_MHz": 0.149}, "H2": {"Vzz_1e21_V_per_m2": 2.83, "asymmetry": 0.1, "Vzz_axis": "towards a neighbouring C", "isotope": "2H", "quadrupole_coupling_size_MHz": 0.195, "highest_NQR_line_MHz": 0.151}, "H3": {"Vzz_1e21_V_per_m2": 2.87, "asymmetry": 0.05, "Vzz_axis": "towards a neighbouring C", "isotope": "2H", "quadrupole_coupling_size_MHz": 0.198, "highest_NQR_line_MHz": 0.151}, "H4": {"Vzz_1e21_V_per_m2": 2.88, "asymmetry": 0.07, "Vzz_axis": "towards a neighbouring C", "isotope": "2H", "quadrupole_coupling_size_MHz": 0.199, "highest_NQR_line_MHz": 0.153}, "H5": {"Vzz_1e21_V_per_m2": 2.9, "asymmetry": 0.06, "Vzz_axis": "towards a neighbouring C", "isotope": "2H", "quadrupole_coupling_size_MHz": 0.201, "highest_NQR_line_MHz": 0.154}, "H6": {"Vzz_1e21_V_per_m2": 2.88, "asymmetry": 0.07, "Vzz_axis": "towards a neighbouring C", "isotope": "2H", "quadrupole_coupling_size_MHz": 0.199, "highest_NQR_line_MHz": 0.153}, "H7": {"Vzz_1e21_V_per_m2": 2.8, "asymmetry": 0.07, "Vzz_axis": "towards a neighbouring C", "isotope": "2H", "quadrupole_coupling_size_MHz": 0.193, "highest_NQR_line_MHz": 0.148}, "H8": {"Vzz_1e21_V_per_m2": 2.8, "asymmetry": 0.07, "Vzz_axis": "towards a neighbouring C", "isotope": "2H", "quadrupole_coupling_size_MHz": 0.194, "highest_NQR_line_MHz": 0.149}, "H9": {"Vzz_1e21_V_per_m2": 2.82, "asymmetry": 0.07, "Vzz_axis": "towards a neighbouring C", "isotope": "2H", "quadrupole_coupling_size_MHz": 0.195, "highest_NQR_line_MHz": 0.15}, "H10": {"Vzz_1e21_V_per_m2": 2.86, "asymmetry": 0.06, "Vzz_axis": "towards a neighbouring C", "isotope": "2H", "quadrupole_coupling_size_MHz": 0.197, "highest_NQR_line_MHz": 0.151}, "H11": {"Vzz_1e21_V_per_m2": 2.88, "asymmetry": 0.06, "Vzz_axis": "towards a neighbouring C", "isotope": "2H", "quadrupole_coupling_size_MHz": 0.199, "highest_NQR_line_MHz": 0.152}, "F1": {"Vzz_1e21_V_per_m2": 29.0, "asymmetry": 0.11}, "F2": {"Vzz_1e21_V_per_m2": 29.0, "asymmetry": 0.15}, "F3": {"Vzz_1e21_V_per_m2": 28.4, "asymmetry": 0.13}, "F4": {"Vzz_1e21_V_per_m2": 28.2, "asymmetry": 0.16}, "F5": {"Vzz_1e21_V_per_m2": 29.1, "asymmetry": 0.12}}}, "structure": {"cell": {"a": 5.915, "b": 8.299, "c": 13.872, "alpha": 80.61, "beta": 91.31, "gamma": 84.19}, "sites": [["C", "2i", 0.008, 0.355, 0.2718], ["C", "2i", 0.0096, 0.4417, 0.876], ["C", "2i", 0.0181, 0.1461, 0.7216], ["C", "2i", 0.0233, 0.9421, 0.8705], ["C", "2i", 0.0908, 0.725, 0.6409], ["C", "2i", 0.109, 0.5123, 0.7923], ["C", "2i", 0.1164, 0.2275, 0.635], ["C", "2i", 0.124, 0.0119, 0.7873], ["C", "2i", 0.1928, 0.9964, 0.1079], ["C", "2i", 0.1984, 0.7934, 0.2521], ["C", "2i", 0.209, 0.499, 0.102], ["C", "2i", 0.2275, 0.2966, 0.2482], ["C", "2i", 0.3031, 0.8617, 0.1695], ["C", "2i", 0.2957, 0.6794, 0.606], ["C", "2i", 0.3182, 0.1827, 0.5968], ["C", "2i", 0.3272, 0.3679, 0.1644], ["C", "2i", 0.3882, 0.7689, 0.5224], ["C", "2i", 0.4048, 0.274, 0.5124], ["H", "2i", -0.0102, 0.8334, 0.6008], ["H", "2i", 0.0151, 0.3373, 0.5975], ["H", "2i", 0.1025, 0.3397, 0.9246], ["H", "2i", 0.279, 0.4646, 0.7766], ["H", "2i", 0.2858, 0.5546, 0.0363], ["H", "2i", 0.3195, 0.194, 0.2969], ["H", "2i", 0.2862, 0.8789, 0.4847], ["H", "2i", 0.3021, 0.3841, 0.4753], ["H", "2i", 0.3999, 0.5707, 0.6432], ["H", "2i", 0.4242, 0.0732, 0.6311], ["H", "2i", 0.4968, 0.321, 0.1477], ["F", "2i", 0.1317, 0.8129, 0.9294], ["F", "2i", 0.2927, 0.067, 0.0295], ["F", "2i", 0.3078, 0.6595, 0.3068], ["F", "2i", 0.333, 0.9453, 0.7719], ["F", "2i", 0.5075, 0.7972, 0.1478]], "relaxed_in": "r²SCAN+rVV10", "starting_structure": "a measured one from the Crystallography Open Database"}, "ground_state": {"method": "r²SCAN+rVV10", "program": "dft", "energy_above_hull_meV_per_atom": 292, "magnetic_order": "none"}, "notes_on_the_results": {"notes": ["Where the asymmetry is near 1, Vzz's sign and axis say little.", "The remaining notes are on the crystal's structure and ground state.", "Its volume ends 7% smaller than in the measured structure from which it began. The calculation leaves out thermal and zero-point expansion.", "In our tests on crystals of molecules, so narrow a gap in r²SCAN+rVV10 was typically 25 to 40% narrower than HSE06's, which may itself be too narrow."]}, "run_times": {"this_property": ["r²SCAN+rVV10 single point with electric field gradients (68 atoms, 64 k-points): 43 s on 16 vCPUs (Intel Xeon)."]}}